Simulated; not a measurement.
{"formula": "BaCaGa", "space_group": "C2/m", "property": "electric field gradients and quadrupole couplings", "method": {"name": "r²SCAN", "program": "dft", "known_error": "In our tests on 74 crystals, 83 quadrupole couplings of various elements lay typically 10% from the measured ones, and within 25% four times in five, though small ones can be far off."}, "notes": ["The gradients are for atoms at rest. Vzz is the tensor's principal value of largest size. A coupling is the size of eQVzz/h, for the isotope's tabulated quadrupole moment Q (Stone, IAEA, INDC(NDS)-0833, 2021)."], "caution": "Some of these results are doubtful; see the notes after them.", "values": {"sites": {"Ba": {"Vzz_1e21_V_per_m2": -8.38, "asymmetry": 0.62, "isotope": "137Ba", "quadrupole_coupling_size_MHz": 47.8, "highest_NQR_line_MHz": 25.4}, "Ca": {"Vzz_1e21_V_per_m2": 1.35, "asymmetry": 0.24, "isotope": "43Ca", "quadrupole_coupling_size_MHz": 1.33, "highest_NQR_line_MHz": 0.284}, "Ga": {"Vzz_1e21_V_per_m2": 2.14, "asymmetry": 0.39, "Vzz_axis": "along b", "isotope": "69Ga", "quadrupole_coupling_size_MHz": 8.83, "highest_NQR_line_MHz": 4.52}}}, "structure": {"cell": {"a": 14.778, "b": 3.925, "c": 7.764, "beta": 106.02}, "sites": [["Ba", "4i", 0.1235, 0, 0.0658], ["Ca", "4i", 0.1329, 0, 0.5614], ["Ga", "4i", 0.4942, 0, 0.3003]], "relaxed_in": "r²SCAN", "starting_structure": "a calculated one from the Alexandria database"}, "ground_state": {"method": "r²SCAN", "program": "dft", "energy_above_hull_meV_per_atom": 43, "magnetic_order": "none"}, "notes_on_the_results": {"notes": ["By Löwdin's projections, Ga's p orbital along the axis of Vzz holds 0.72 electrons, and the two across it 0.83 each on average. These counts move charge from anions to cations, so they compare only between sites with like neighbours, and to about 0.03 electron. In our tests an imbalance of under 0.2 electron followed the gradient poorly.", "At Ba and Ca, a coarser mesh of k-points may change the gradient by up to a quarter, or by 0.04 × 10²¹ V/m² where it is small."]}, "run_times": {"this_property": ["r²SCAN single point with electric field gradients, 2 runs (6 atoms): 11 s (972 k-points) and 17 s (1,980 k-points) on 16 vCPUs (AMD EPYC).", "r²SCAN single point (6 atoms, 480 k-points): 10 s on 16 vCPUs (AMD EPYC).", "Together these used 10 vCPU-minutes."]}}